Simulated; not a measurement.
{"formula": "PbMgCdBr6", "space_group": "P-31c", "property": "orbital make-up of the electronic states", "method": {"name": "r²SCAN+rVV10, with Löwdin's projections of the states", "program": "our DFT code", "known_error": "In our tests on 61 crystals, our DFT code and VASP agreed within 0.05 eV on a centre and 1 point on a share nine times in ten, but another choice of orbitals often changes a share by 10 to 60% of itself, and typically moves a centre by 0.1 eV, or by 0.3 for an early metal's d and 0.7 for a metal's p."}, "notes": ["Our DFT code projects the states on free atoms' orbitals, made orthogonal by Löwdin's method, and our own script averages over energy, so counts and shares are approximate.", "A shell's centre is the mean energy of the middle 80% of its filled states, over all its element's atoms, and its marks are the means around their 10% and 90% points. Its count includes its share of the bonds, so a formally empty shell has one too.", "In our tests against measurement (in arXiv:1505.05245 and arXiv:2007.11150), r²SCAN put the d states of Zn and Cd 1.6 to 3.2 eV too high.", "Energies are from the valence-band top, and states are counted down to −17 eV. A shell may have gaps between its marks, so its centre is a mean and needn't be a level. Weight in a distant band can pull a mark far out, and the centre too.", "The shares of the highest filled and the lowest empty state are means over any states that are degenerate with them. Those within 0.3 eV can differ, since a flatter band nearby can outweigh that state.", "These states are calculated without spin–orbit coupling, which would split Br 4p and Pb 6p.", "The remaining notes are on the crystal's structure and ground state.", "Without spin–orbit coupling, the gap in r²SCAN+rVV10 of a halide of Tl or Pb is typically about 10% too narrow.", "With spin–orbit coupling a gap in r²SCAN+rVV10 is usually too narrow, so it needn't be nearer the real one than the gap without."], "caution": "Some of these results are doubtful; see the notes after them.", "values": {"filled_shells": {"Pb 6s": {"electrons_per_atom": 2.0, "centre_eV": -6.39, "lower_mark_eV": -7.9, "upper_mark_eV": -0.7}, "Pb 6p": {"electrons_per_atom": 1.3, "centre_eV": null, "lower_mark_eV": null, "upper_mark_eV": -1.4}, "Cd 4d": {"electrons_per_atom": 10.0, "centre_eV": -7.28, "lower_mark_eV": -7.4, "upper_mark_eV": -7.1}, "Br 4p": {"electrons_per_atom": 5.6, "centre_eV": -1.62, "lower_mark_eV": -3.3, "upper_mark_eV": -0.5}}, "shares_within_0.3_eV_of_the_valence_band_top_percent": {"Br 4p": 85, "Pb 6s": 12, "Cd 4d": 1, "Pb 6p": 1, "the rest": 1}, "shares_within_0.3_eV_of_the_conduction_band_bottom_percent": {"Pb 6p": 41, "Br 4p": 17, "the rest": 42}, "shares_of_the_highest_filled_state_percent": {"Br 4p": 84, "Pb 6s": 13, "Cd 4d": 2, "the rest": 1}, "shares_of_the_lowest_empty_state_percent": {"Pb 6p": 42, "Br 4p": 16, "the rest": 41}}, "structure": {"cell": {"a": 6.967, "c": 12.947}, "sites": [["Pb", "2b", 0, 0, 0], ["Mg", "2c", "1/3", "2/3", 0.25], ["Cd", "2d", "2/3", "1/3", 0.25], ["Br", "12i", 0.0102, 0.3653, 0.1305]], "relaxed_in": "r²SCAN+rVV10", "starting_structure": "a calculated one from the Alexandria database"}, "ground_state": {"method": "r²SCAN+rVV10", "program": "our DFT code", "energy_above_hull_meV_per_atom": 38, "magnetic_order": "none"}, "notes_on_the_results": {"notes": ["Part of Pb 6p lies far down, among the s bands, which pull its lower mark down to −13.9 eV, and can pull its centre too, which comes out at −3.97 eV, so neither is given as a value.", "The rest of the states lies in shells that aren't named, such as most elements' outer s, or in no orbital, as between the atoms. At the conduction-band bottom it is so large that the named shells are a poor description. Most metals' empty p shells aren't projected on, so their neighbours' counts and shares take in part of that weight."]}, "run_times": {"this_property": ["Our DFT code, r²SCAN+rVV10 single point with density of states (18 atoms, 48 k-points, 405-point k-mesh for the density of states): 15 s on 16 vCPUs (AMD EPYC)."]}}